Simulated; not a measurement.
{"formula": "NaBNH5", "space_group": "Pbca", "property": "relaxed structure and formation energy", "method": {"name": "r²SCAN+rVV10", "program": "dft", "known_error": "On layered crystals in our tests, it missed measured formation enthalpies by 0.08 eV per atom and volumes by 1.9% on average. Its competing phases and elements may have used one too. Put on one zero, their energies agreed within 0.13 meV per atom in nine of ten, but about one magnetic run in fifty ended in another state."}, "notes": ["The hull is built from a list of measured and predicted phases of these elements, in the same method. Most of those were relaxed by a learned potential and then loosely by DFT, which in a few left the potential's cell as it was.", "The formation energy leaves out zero-point energy, which matters with so much hydrogen, and in our tests those of compounds rich in N–H bonds lay 0.06 to 0.19 eV per atom below their measured enthalpies.", "A label such as H1 counts that element's sites, in the structure's order.", "The formation energy is relative to bcc Na, α-rhombohedral B, N₂ molecules and H₂ molecules.", "Our list of phases has no other structure of this formula, so none was compared.", "The gap in r²SCAN+rVV10 is typically 20 to 30% too narrow, by our tests."], "values": {"formation_energy_eV_per_atom": -0.422, "energy_above_hull_meV_per_atom": 36, "cohesive_energy_eV_per_atom": 3.41, "band_gap_eV": 4.51, "gap_is_direct": false, "least_direct_gap_eV": 4.7, "density_g_per_cm3": 1.24, "volume_Å3_per_atom": 8.83, "magnetic_order": "none", "dimensions_of_bonding": 2, "is_polar": false, "nearest_neighbours_Å": {"N–H": 1.02, "B–H": 1.24, "Na–H": 2.29}, "neighbours": {"Na": "6 H at 2.29 to 2.35 Å and 1 N at 2.36 Å", "B": "3 H (2 at 1.24 and 1 at 1.25 Å) and 1 N at 1.53 Å", "N": "2 H at 1.02 Å (105° apart), 1 B at 1.53 Å and 1 Na at 2.36 Å", "H1, H2 and H3": "1 B at 1.24 to 1.25 Å and 2 Na at 2.29 to 2.35 Å", "H4 and H5": "1 N at 1.02 Å, facing 1 N at 2.76 to 3.00 Å (N–H···N 130 to 142°, beyond van der Waals contact)"}, "shortest_distances_of_other_pairs_Å": {"Na–Na": 3.61}, "lowest_mixture_of_other_formulas": [{"formula": "NaBH4", "space_group": "P4_2/nmc", "share_of_atoms": 0.5, "formation_energy_eV_per_atom": -0.389, "structure_is_from": "the Materials Project"}, {"formula": "NH3", "space_group": "P2_13", "share_of_atoms": 0.333, "formation_energy_eV_per_atom": -0.365, "structure_is_from": "the Materials Project"}, {"formula": "BN", "space_group": "P6_3/mmc", "share_of_atoms": 0.083, "formation_energy_eV_per_atom": -1.409, "structure_is_from": "the Materials Project"}, {"formula": "NaH", "space_group": "Fm-3m", "share_of_atoms": 0.083, "formation_energy_eV_per_atom": -0.3, "structure_is_from": "the Materials Project"}], "energy_above_that_mixture_meV_per_atom": 36}, "measured": ["Measured at 173 K: a = 5.645 Å, b = 7.425 Å and c = 14.514 Å (Wolstenholme et al., Journal of the American Chemical Society, 2011; COD 4106960). The relaxed volume is 7.1% smaller. In the measured cell, the relaxed fractional coordinates put every atom but H within 0.10 Å of its measured place, and every H within 0.27 Å. A measured place of H is often rough, above all where it was found with X-rays, which hardly see H and put it too near the atom that it is bonded to.", "Measured: volume 9.50 Å³/atom (173 K, diffraction)."], "structure": {"cell": {"a": 5.531, "b": 7.218, "c": 14.15}, "sites": [["Na", "8c", 0.0791, 0.0403, 0.1679], ["B", "8c", 0.053, 0.5914, 0.8577], ["N", "8c", 0.236, 0.0756, 0.9275], ["H", "8c", 0.006, 0.5648, 0.1701], ["H", "8c", 0.116, 0.6832, 0.788], ["H", "8c", 0.1345, 0.1658, 0.6106], ["H", "8c", 0.1819, 0.2013, 0.9518], ["H", "8c", 0.22, 0.5013, 0.9859]], "relaxed_in": "r²SCAN+rVV10", "before_relaxation": {"source": "a measured one from the Crystallography Open Database", "space_group": "Pbca", "cell": {"a": 5.645, "b": 7.425, "c": 14.514}, "sites": [["Na", "8c", 0.071, 0.0302, 0.1661], ["B", "8c", 0.0474, 0.5988, 0.8562], ["N", "8c", 0.2448, 0.08, 0.924], ["H", "8c", 0.014, 0.541, 0.1697], ["H", "8c", 0.105, 0.683, 0.7912], ["H", "8c", 0.123, 0.171, 0.6131], ["H", "8c", 0.21, 0.179, 0.9421], ["H", "8c", 0.221, 0.516, 0.9702]]}}, "notes_on_the_results": {"notes": ["DFT reaches this structure both by itself and after a learned potential has taken the relaxation's first steps. No distortion of lower symmetry was looked for, except any that an order of spins or orbitals brings, so the crystal may be unstable against one.", "Its volume ends 7% smaller than in the measured structure from which it began. The calculation leaves out thermal and zero-point expansion.", "The strongest bonds, judged by their lengths, form layers, and the shortest contact between those is H–H at 2.19 Å. Between atoms other than H it is N–N at 3.50 Å.", "The relaxed crystal is itself among the listed phases, and the Materials Project or the COD lists a sample in its space group.", "No moments survive from a start with parallel spins.", "The band gap is indirect, from a point near k = (0.39, 0.07, 0) to Γ. The least direct gap lies at Γ. Here k is in the reciprocal axes of the conventional cell."]}, "run_times": {"relaxation_and_ground_state": ["The learned potential PET-MAD, first guess at the structure, which DFT may not use (64 atoms): 19 s on 4 vCPUs (AMD EPYC).", "r²SCAN+rVV10 single point, 2 runs (64 atoms, 18 k-points, spin-polarised): 11 to 13 s each on 16 vCPUs (AMD EPYC).", "r²SCAN+rVV10 relaxation, 4 runs (64 atoms): from 12 s (12 k-points, 7 steps) to 31 s (18 k-points, 11 steps) on 16 vCPUs (AMD EPYC), summing to 76 s.", "r²SCAN+rVV10 single point with band energies, 2 runs (64 atoms, 16 k-points): 8 s (bands at 14 k-points) and 16 s (bands at 43 k-points) on 16 vCPUs (AMD EPYC).", "Together these used 34 vCPU-minutes."]}}